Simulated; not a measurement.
{"step": "SiClI* → SiCl* + I*", "face": "tetragonal WSi₂(112)", "about": "Part of a network of reactions for the thermal atomic layer deposition of WSi2 on itself. The slab was cut from the crystal at rev-vdW-DF2's lattice (a = 3.226, c = 7.858 Å), and is 8.4 Å thick, with its lowest 57% of atoms held and Si outermost. In rev-vdW-DF2 it had the lowest surface energy of 19 endings of 9 low-index faces that aren't polar, each in its smallest cell, at chemical potentials midway between those of the film's equilibria with its two neighbouring solids. In rev-vdW-DF2's tests of this slab with Cl, CO and an adatom, a finer k-mesh than the energies' moved an energy of adsorption by up to 0.005 eV (0.3%), a wider cell (where the site was the same) by 0.04 eV (2.4%), and more held layers by 0.09 eV (5.5%), where the percentages are of those energies' mean size. Its outer atoms shift off their symmetric places, in patterns that lie within 0.02 eV a cell of one another. The film is taken to be this form of the crystal, though it may grow in another, or be amorphous.", "method": "Plane-wave PAW DFT in our DFT code. rev-vdW-DF2 made the structures and vibrations, from starts that learned potentials proposed, and r²SCAN+rVV10, optB88-vdW and RPBE are single points on those structures. optB88-vdW is close kin to rev-vdW-DF2, so their agreement shows little, and RPBE has no dispersion, so it binds large fragments too weakly. A star marks what is adsorbed. Each fragment is alone in its cell on a clean face, where a film that grows is crowded and rough. Energies are electronic, with no zero-point energy unless they say so. The slab is W24Si60, with its lowest 48 atoms held, in a cell of 1.24 nm² by 25 Å, with a dipole correction. Its k-mesh is 2×2 shifted for structures and 3×3 for energies, which are extrapolated from a Gaussian smearing of 0.2 eV. Each energy had a search for lower electronic states. rev-vdW-DF2's also tested for a magnet, and the other methods have spin only where it found one. Wavenumbers are with the slab held still, so by the reduced mass the stretch of a bond to one of its atoms is too low, by up to about half where that atom is much the lighter. Reactants and products are each at their lowest found, and apart, from runs that aren't among those timed here. Atoms count as bonded within 1.22 times the sum of their covalent radii plus 0.1 Å, and hollows of different stacking aren't told apart.", "search": "The learned potential PET-MAD began 18 scans and 40 guesses with the bonds half made, and refined the lowest, which it also tried at 24 other places. Another learned potential climbed from 32 copies of the lowest tops. DFT tried 2 of the lowest paths, and a lower one may exist. Moves between sites and conformers are taken to be faster than the step. One calculator jumped between all these structures, which is the likely cause of any warning on its trajectory's energy.", "known_errors": ["Against 15 barriers of small molecules on Ru, Rh, Ir and NiAl, derived from measurements (three are those of functionals that match molecular beams, one of them RPBE), the mean absolute error was 0.41 eV (46% of the mean size) in rev-vdW-DF2, 0.50 (55%) in r²SCAN+rVV10, 0.35 (39%) in optB88-vdW and 0.16 (18%) in RPBE. On average rev-vdW-DF2 put the 7 from the gas 0.56 eV (77%) too low, the 5 splittings on the surface 0.29 eV (31%) too low and the 3 recombinations 0.28 eV (22%) too high. In rev-vdW-DF2, 29 differences between them of over 0.2 eV (0.87 on average) were 58% off, and 86% had the right sign. So rev-vdW-DF2 missed our pass mark (0.2 eV and 25%, with differences under 50% off and 85% right in sign). RPBE met it. Trends between faces are barely tested. No measured case had a halogen, a precursor or a large ligand, or was on Mo or a silicide.", "A random 162 steps were searched again on PET-MAD alone, about three times as hard and from another seed. In rev-vdW-DF2 its top was over 0.1 eV lower (about 14% of a typical barrier) in 24, and that much higher in 11. Only 10 of the lower ones were converged saddles that lead to the products, and those were at most 0.5 eV lower.", "As a test of the program alone, VASP made r²SCAN+rVV10 single points on the same structures for 1099 steps of smaller fragments without spin. Its barriers differed from our DFT code's by a mean 0.004 eV (0.6% of their mean size), and by at most 0.03."], "outcome": "The top is a saddle that was converged on DFT's forces, with a negative curvature along its mode. DFT relaxations from its two sides gave the structures before and after it. Those could stop at 0.05 eV/Å, so either may be a shelf and no true minimum. The saddle's mode hardly changes the reacting Si–I distance, so it's mainly another motion, such as a turn, a slide or an approach to the slab.", "top_above_the_reactants_eV": {"rev-vdW-DF2": 0.06, "r²SCAN+rVV10": 0.1, "optB88-vdW": 0.09, "RPBE": 0.08, "range": "0.04 eV, of values near zero (0.04 eV without RPBE)"}, "reaction_energy_eV": {"rev-vdW-DF2": -0.26, "r²SCAN+rVV10": -0.31, "optB88-vdW": -0.26, "RPBE": -0.4, "range": "0.14 eV, 46% of their mean size (0.05 eV without RPBE)", "signs": "agree"}, "rates": {"about": "By transition-state theory, at kT/h over the highest in free energy of the top and the two sides, with no tunnelling, diffusion or count of equivalent paths. Where two fragments meet, a constant is per site, and is to be multiplied by both coverages. The adsorbate's atoms vibrate harmonically on a rigid slab, with imaginary modes and those under 50 cm⁻¹ raised to that, which understates the entropy of what is loosely bound.", "°C": [200, 300, 400], "forward": {"rev-vdW-DF2_zero_point_change_to_the_top_eV": -0.01, "rev-vdW-DF2_prefactor_over_the_top_at_300_°C_per_s": "1.9e+12", "log10_rate_constant_per_s": {"rev-vdW-DF2": [11.7, 11.8, 11.9], "r²SCAN+rVV10": [11.3, 11.5, 11.6], "optB88-vdW": [11.4, 11.6, 11.7], "RPBE": [11.5, 11.6, 11.7], "range": [0.4, 0.3, 0.3], "range_without_RPBE": [0.4, 0.3, 0.3]}}, "backward": {"rev-vdW-DF2_zero_point_change_to_the_top_eV": -0.01, "rev-vdW-DF2_prefactor_over_the_top_at_300_°C_per_s": "1.4e+12", "log10_rate_constant_per_s": {"rev-vdW-DF2": [8.8, 9.4, 9.8], "r²SCAN+rVV10": [7.8, 8.6, 9.1], "optB88-vdW": [8.5, 9.2, 9.6], "RPBE": [7.1, 8.0, 8.6], "range": [1.7, 1.4, 1.2], "range_without_RPBE": [1.0, 0.8, 0.7]}}}, "in_rev-vdW-DF2": {"apart": {"SiClI*": "Si to 1 Si and 1 W", "I*": "I to 1 Si", "SiCl*": "Si to 2 Si and 1 W"}, "along_the_path": {"before": {"eV_against_the_top_on_the_structures_mesh": -0.04, "parting_Si2–I3_Å": 2.53, "bonded": "Si to 1 Si and 1 W"}, "top": {"eV_against_the_top_on_the_structures_mesh": 0.0, "parting_Si2–I3_Å": 2.62, "bonded": "Si to 2 Si and 1 W; I to 1 Si"}, "after": {"eV_against_the_top_on_the_structures_mesh": -0.36, "parting_Si2–I3_Å": 4.05, "bonded": "Si to 2 Si and 1 W; I to 1 Si"}}, "at_the_top": {"bonds_to_the_slab_Å": {"Si2–Si(s)": [2.35, 2.84], "Si2–W(s)": [2.52], "I3–Si(s)": [3.1]}, "own_bonds_Å": {"Cl1–Si2": 2.11, "Si2–I3": 2.62}, "bader_charge_e": -0.26, "bader_charges_e": {"Cl1": -0.73, "Si2": 0.85, "I3": -0.37}, "work_function_eV": {"clean": 4.63, "with_it": 4.81}, "d_band_centre_of_the_bonded_atoms_when_clean_eV": -0.31, "largest_move_of_a_slab_atom_Å": 0.41, "wavenumbers_cm-1": "17i 39 61 73 122 164 265 303 484", "structure_Å": "Cl1 0.00 0.00 2.54; Si2 1.31 -1.08 1.29; I3 1.38 -3.32 2.64; W(s) 1.06 -1.55 -1.17; Si(s) 0.25 0.81 -0.54; Si(s) 3.19 -0.15 0.24; Si(s) -0.15 -3.43 -0.06"}}, "run_times": ["a search for a fragment's poses with the learned potential PET-MAD (87 atoms): 413 s on 16 vCPUs (AMD EPYC).", "a search for a step's saddles with the learned potential PET-MAD (87 atoms): 832 s on 16 vCPUs (AMD EPYC).", "rev-vdW-DF2 search for a saddle and its ends in our DFT code, with the learned potential PET-MAD choosing the steps (87 atoms): 989 s on 16 vCPUs (Intel Xeon).", "rev-vdW-DF2 relaxation of a slab in our DFT code (84 atoms): 26 s on 16 vCPUs (AMD EPYC).", "rev-vdW-DF2 single point on a slab in our DFT code, with a search for lower electronic states, 3 runs (84 to 87 atoms): 16 to 317 s each on 16 vCPUs (AMD EPYC, Intel Xeon).", "r²SCAN+rVV10 single point on a slab in our DFT code, with a search for lower electronic states, 2 runs (84 to 87 atoms): 82 to 92 s each on 16 vCPUs (AMD EPYC).", "optB88-vdW single point on a slab in our DFT code, with a search for lower electronic states, 2 runs (84 to 87 atoms): 29 to 44 s each on 16 vCPUs (AMD EPYC).", "RPBE single point on a slab in our DFT code, with a search for lower electronic states, 2 runs (84 to 87 atoms): 19 to 52 s each on 16 vCPUs (AMD EPYC, Intel Xeon).", "searches for saddles and their ends with a learned potential, and not DFT (87 atoms): 13 s on one shared H100.", "rev-vdW-DF2 force constants of an adsorbate by finite differences in our DFT code (87 atoms): 206 s on 16 vCPUs (AMD EPYC)."]}